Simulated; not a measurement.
{"formula": "Zr2ON2", "space_group": "P1", "property": "Bader charges", "method": {"name": "r²SCAN, with Bader's analysis of the density", "program": "our DFT code", "known_error": "In our tests on over 100 crystals, our DFT code's and VASP's mean charges of an element differed by 0.01 e in the median, and by about 0.3 e at most, in perchlorates, where our DFT code's match a calculation with all the electrons."}, "notes": ["Sites are numbered by element in the order of the structure's list, and are given only where an element's atoms differ by 0.05 e or more.", "A Bader charge is not an oxidation state: in a salt it's usually smaller, and in an alloy it also counts how the atoms share the space.", "Our own script averages the atoms' charges, and gives any maximum of the density on a bond between two like atoms of a non-metal or metalloid to those atoms.", "The remaining notes are on the crystal's structure and ground state.", "The gap in r²SCAN is typically 20 to 30% too narrow, by our tests."], "structure": {"cell": {"a": 8.772, "b": 8.777, "c": 8.796, "alpha": 109.43, "beta": 109.42, "gamma": 109.43}, "sites": [["Zr", "1a", 0, 0, 0], ["Zr", "1a", 0.0034, 0.5009, 0.4927], ["Zr", "1a", 0.0417, 0.7843, 0.3204], ["Zr", "1a", 0.2204, 0.7494, 0.0427], ["Zr", "1a", 0.2468, 0.0384, 0.7793], ["Zr", "1a", 0.255, 0.5306, 0.274], ["Zr", "1a", 0.2833, 0.3145, 0.5337], ["Zr", "1a", 0.4686, 0.2919, 0.2493], ["Zr", "1a", 0.5011, 0.0689, 0.5691], ["Zr", "1a", 0.5083, 0.5642, 0.0707], ["Zr", "1a", 0.5472, 0.7828, 0.8189], ["Zr", "1a", 0.7258, 0.2554, 0.0321], ["Zr", "1a", 0.7561, 0.5425, 0.7958], ["Zr", "1a", 0.7682, 0.0334, 0.2855], ["Zr", "1a", 0.7939, 0.8163, 0.5347], ["Zr", "1a", 0.9738, 0.2852, 0.7532], ["O", "1a", 0.2691, 0.9977, 0.0209], ["O", "1a", 0.2881, 0.5862, 0.5601], ["O", "1a", 0.4779, 0.9811, 0.7651], ["O", "1a", 0.4828, 0.814, 0.0487], ["O", "1a", 0.5336, 0.2929, 0.51], ["O", "1a", 0.7093, 0.0237, 0.5082], ["O", "1a", 0.7205, 0.2746, 0.3046], ["O", "1a", 0.9924, 0.5461, 0.7497], ["N", "1a", 0.0186, 0.7618, 0.5628], ["N", "1a", 0.0258, 0.2645, 0.5219], ["N", "1a", 0.0286, 0.0806, 0.7959], ["N", "1a", 0.2144, 0.2612, 0.255], ["N", "1a", 0.222, 0.4937, 0.0114], ["N", "1a", 0.2513, 0.0718, 0.5507], ["N", "1a", 0.3071, 0.8094, 0.3191], ["N", "1a", 0.4964, 0.303, 0.0142], ["N", "1a", 0.5145, 0.5245, 0.8152], ["N", "1a", 0.528, 0.5654, 0.3303], ["N", "1a", 0.7394, 0.7598, 0.7379], ["N", "1a", 0.7636, 0.3014, 0.8239], ["N", "1a", 0.7889, 0.7995, 0.2727], ["N", "1a", 0.7944, 0.0447, 0.0563], ["N", "1a", 0.9824, 0.4986, 0.2432], ["N", "1a", 0.984, 0.7709, 0.0531]], "relaxed_in": "r²SCAN", "starting_structure": "a calculated one from the Materials Project"}, "values": {"mean_charges_e": {"Zr": 2.46, "O": -1.41, "N": -1.76}, "charges_of_unlike_sites_e": {"Zr1": 2.43, "Zr2": 2.51, "Zr3": 2.41, "Zr4": 2.49, "Zr5": 2.47, "Zr6": 2.44, "Zr7": 2.44, "Zr8": 2.48, "Zr9": 2.51, "Zr10": 2.42, "Zr11": 2.48, "Zr12": 2.43, "Zr13": 2.46, "Zr14": 2.5, "Zr15": 2.44, "Zr16": 2.46}, "mean_basin_volumes_Å3": {"Zr": 10.9, "O": 13.6, "N": 14.9}}, "ground_state": {"method": "r²SCAN", "program": "our DFT code", "energy_above_hull_meV_per_atom": 0, "magnetic_order": "none"}, "run_times": {"this_property": ["Our DFT code, r²SCAN single point with Bader charges (40 atoms, 96 k-points): 75 s on 16 vCPUs (AMD EPYC)."]}}